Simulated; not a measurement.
{"formula": "C18H12FNO3", "space_group": "P-1", "property": "orbital make-up of the electronic states", "method": {"name": "r²SCAN+rVV10, with Löwdin's projections of the states", "program": "our DFT code", "known_error": "In our tests on 61 crystals, our DFT code and VASP agreed within 0.05 eV on a centre and 1 point on a share nine times in ten, but another choice of orbitals often changes a share by 10 to 60% of itself, and typically moves a centre by 0.1 eV, or by 0.3 for an early metal's d and 0.7 for a metal's p."}, "notes": ["Our DFT code projects the states on free atoms' orbitals, made orthogonal by Löwdin's method, and our own script averages over energy, so counts and shares are approximate.", "A shell's centre is the mean energy of the middle 80% of its filled states, over all its element's atoms, and its marks are the means around their 10% and 90% points. Its count includes its share of the bonds, so a formally empty shell has one too.", "What a shell has below the lowest energy that is counted, as in the 2s bands of N, O and F, is left out, so its count can be short.", "Energies are from the valence-band top, and states are counted down to −12 eV. A shell may have gaps between its marks, so its centre is a mean and needn't be a level. Weight in a distant band can pull a mark far out, and the centre too.", "The shares of the highest filled and the lowest empty state are means over any states that are degenerate with them. Those within 0.3 eV can differ, since a flatter band nearby can outweigh that state.", "The rest of the states lies in shells that aren't named, such as most elements' outer s, or in no orbital, as between the atoms."], "caution": "The crystal's structure or ground state is in some doubt; see the notes after the results.", "values": {"filled_shells": {"C 2p": {"electrons_per_atom": 2.6, "centre_eV": -5.47, "lower_mark_eV": -9.8, "upper_mark_eV": -1.5}, "H 1s": {"electrons_per_atom": 0.7, "centre_eV": -6.14, "lower_mark_eV": -10.0, "upper_mark_eV": -3.5}, "O 2p": {"electrons_per_atom": 4.4, "centre_eV": -4.29, "lower_mark_eV": -7.9, "upper_mark_eV": -1.2}, "N 2p": {"electrons_per_atom": 3.3, "centre_eV": -4.75, "lower_mark_eV": -9.6, "upper_mark_eV": -0.2}, "F 2p": {"electrons_per_atom": 5.2, "centre_eV": -6.32, "lower_mark_eV": -9.3, "upper_mark_eV": -3.6}}, "shares_within_0.3_eV_of_the_valence_band_top_percent": {"C 2p": 56, "N 2p": 31, "O 2p": 4, "F 2p": 4, "H 1s": 1, "the rest": 3}, "shares_within_0.3_eV_of_the_conduction_band_bottom_percent": {"C 2p": 60, "O 2p": 37, "H 1s": 1, "the rest": 2}, "shares_of_the_highest_filled_state_percent": {"C 2p": 55, "N 2p": 31, "O 2p": 5, "F 2p": 4, "H 1s": 1, "the rest": 4}, "shares_of_the_lowest_empty_state_percent": {"C 2p": 59, "O 2p": 38, "H 1s": 1, "the rest": 2}}, "structure": {"cell": {"a": 7.247, "b": 8.022, "c": 11.932, "alpha": 91.72, "beta": 107.45, "gamma": 105.52}, "sites": [["C", "2i", -0.0053, 0.3483, 0.1087], ["C", "2i", 0.1059, 0.7801, 0.9888], ["C", "2i", 0.1158, 0.5575, 0.8524], ["C", "2i", 0.2353, 0.8204, 0.636], ["C", "2i", 0.2338, 0.9573, 0.7099], ["C", "2i", 0.2424, 0.1195, 0.6707], ["C", "2i", 0.2468, 0.8451, 0.5232], ["C", "2i", 0.2566, 0.0076, 0.4836], ["C", "2i", 0.2542, 0.1456, 0.5577], ["C", "2i", 0.2611, 0.032, 0.3616], ["C", "2i", 0.2582, 0.3172, 0.5161], ["C", "2i", 0.2727, 0.2269, 0.1987], ["C", "2i", 0.2746, 0.204, 0.3231], ["C", "2i", 0.2738, 0.3381, 0.3953], ["C", "2i", 0.3135, 0.8225, 0.0415], ["C", "2i", 0.3235, 0.5964, 0.9068], ["C", "2i", 0.3117, 0.5246, 0.2491], ["C", "2i", 0.4192, 0.7311, 0.9979], ["H", "2i", 0.0193, 0.8448, 0.0252], ["H", "2i", 0.0426, 0.4557, 0.7782], ["H", "2i", 0.1719, 0.1105, 0.1402], ["H", "2i", 0.225, 0.6926, 0.6649], ["H", "2i", 0.2234, 0.9368, 0.7976], ["H", "2i", 0.2357, 0.2259, 0.726], ["H", "2i", 0.2461, 0.7378, 0.4656], ["H", "2i", 0.2664, 0.6408, 0.2261], ["H", "2i", 0.3905, 0.9208, 0.1174], ["H", "2i", 0.4109, 0.5239, 0.8782], ["H", "2i", 0.4228, 0.242, 0.1907], ["H", "2i", 0.4738, 0.548, 0.2668], ["O", "2i", 0.2491, 0.9091, 0.2926], ["O", "2i", 0.2503, 0.4395, 0.5763], ["O", "2i", 0.2805, 0.4974, 0.3651], ["N", "2i", 0.2053, 0.3797, 0.1621], ["F", "2i", 0.3768, 0.2262, 0.953]], "relaxed_in": "r²SCAN+rVV10", "starting_structure": "a measured one from the Crystallography Open Database"}, "ground_state": {"method": "r²SCAN+rVV10", "program": "our DFT code", "energy_above_hull_meV_per_atom": 281, "magnetic_order": "none"}, "notes_on_the_results": {"notes": ["The remaining notes are on the crystal's structure and ground state.", "The crystal's relaxation moved far from the starting structure.", "Its volume ends 8% smaller than in the measured structure from which it began. The calculation leaves out thermal and zero-point expansion.", "In our tests on crystals of molecules, so narrow a gap in r²SCAN+rVV10 was typically 25 to 40% narrower than HSE06's, which may itself be too narrow."]}, "run_times": {"this_property": ["Our DFT code, r²SCAN+rVV10 single point with density of states (70 atoms, 48 k-points, 360-point k-mesh for the density of states): 4.0 min on 16 vCPUs (AMD EPYC)."]}}